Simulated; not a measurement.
{"formula": "MoNiRhPt", "space_group": "I-4m2", "property": "relaxed structure and formation energy", "method": {"name": "r²SCAN", "program": "dft", "known_error": "On alloys and other crystals with few anions or none in our tests, it missed measured formation enthalpies by 0.05 eV per atom and volumes by 1.5% on average. Its competing phases and elements may have used any of our builds. Put on one zero, their energies agreed within 0.13 meV per atom in nine of ten, but about one magnetic run in fifty ended in another state."}, "notes": ["A learned potential took the relaxation's first steps, and DFT finished it. No distortion of lower symmetry was looked for, except any that an order of spins or orbitals brings, so the crystal may be unstable against one.", "The values with spin–orbit coupling rest on a further run, with no atom moved. All the others leave it out.", "The hull is built from a list of measured and predicted phases of these elements, in the same method. Most of those were relaxed by a learned potential and then loosely by DFT, which in a few left the potential's cell as it was.", "In our tests the cohesive energies of 22 transition metals missed by 0.4 eV per atom on average, and a compound carries its elements' errors in proportion.", "The states at the Fermi level are averaged over about 0.1 eV.", "The formation energy is relative to bcc Mo, ferromagnetic fcc Ni, fcc Rh and fcc Pt.", "Our list of phases has no other structure of this formula, so none was compared."], "structure": {"cell": {"a": 3.805, "c": 7.557}, "sites": [["Mo", "2a", 0, 0, 0], ["Ni", "2b", 0, 0, 0.5], ["Rh", "2c", 0, 0.5, 0.25], ["Pt", "2d", 0, 0.5, 0.75]], "relaxed_in": "r²SCAN", "before_relaxation": {"source": "a calculated one from the Alexandria database", "space_group": "I-4m2", "cell": {"a": 3.842, "c": 7.63}, "sites": [["Mo", "2a", 0, 0, 0], ["Ni", "2b", 0, 0, 0.5], ["Rh", "2c", 0, 0.5, 0.25], ["Pt", "2d", 0, 0.5, 0.75]]}}, "values": {"formation_energy_eV_per_atom": -0.236, "energy_above_hull_meV_per_atom": 14, "cohesive_energy_eV_per_atom": 5.59, "band_gap_eV": 0.0, "states_at_fermi_level_per_eV_per_atom": 0.73, "unenhanced_sommerfeld_coefficient_mJ_per_K2_per_mol_of_atoms": 1.71, "density_g_per_cm3": 13.74, "volume_Å3_per_atom": 13.67, "magnetic_order": "none", "formation_energy_with_spin_orbit_eV_per_atom": -0.236, "band_gap_with_spin_orbit_eV": 0.0, "states_at_fermi_level_with_spin_orbit_per_eV_per_atom": 0.73, "dimensions_of_bonding": 3, "is_polar": false, "nearest_neighbours_Å": {"Mo–Pt": 2.68, "Mo–Rh": 2.68, "Ni–Rh": 2.68}, "neighbours": {"Mo": "4 Rh at 2.68 Å, 4 Pt at 2.68 Å and 4 Ni at 2.69 Å [cuboctahedron]", "Ni": "4 Rh at 2.68 Å, 4 Pt at 2.68 Å and 4 Mo at 2.69 Å [cuboctahedron]", "Rh": "4 Mo at 2.68 Å, 4 Ni at 2.68 Å and 4 Pt at 2.69 Å [cuboctahedron]", "Pt": "4 Mo at 2.68 Å, 4 Ni at 2.68 Å and 4 Rh at 2.69 Å [cuboctahedron]"}, "shortest_distances_of_other_pairs_Å": {"Mo–Mo": 3.8, "Ni–Ni": 3.8, "Rh–Rh": 3.8, "Pt–Pt": 3.8}, "lowest_mixture_of_other_formulas": [{"formula": "MoNiRh2", "space_group": "Pmmn", "share_of_atoms": 0.5, "formation_energy_eV_per_atom": -0.209, "structure_is_from": "Alexandria"}, {"formula": "MoPt2", "space_group": "Immm", "share_of_atoms": 0.375, "formation_energy_eV_per_atom": -0.387, "structure_is_from": "the Materials Project"}, {"formula": "Ni", "share_of_atoms": 0.125}], "energy_above_that_mixture_meV_per_atom": 14}, "notes_on_the_results": {"notes": ["No lower state came from starting with parallel or opposed spins."]}, "run_times": {"relaxation_and_ground_state": ["The learned potential PET-OMat, first guess at the structure, which DFT may not use (4 atoms): 9 s on 4 vCPUs (AMD EPYC).", "r²SCAN single point, 14 runs: from 6 s (4 atoms, 600 k-points, light settings) to 48 s (8 atoms, 300 k-points, spin-polarised, light settings) on 4 vCPUs, summing to 3.5 min.", "r²SCAN relaxation (4 atoms, 800 k-points, 6 steps): 18 s on 4 vCPUs (Intel Xeon).", "r²SCAN relaxation (4 atoms, 3,888 k-points, 4 steps): 11 s on 16 vCPUs (AMD EPYC).", "r²SCAN single point with band energies (4 atoms, 800 k-points, bands at 301 k-points): 16 s on 4 vCPUs (AMD EPYC).", "r²SCAN single point with density of states (4 atoms, 15×15×15 k-mesh): 23 s on 4 vCPUs (AMD EPYC).", "r²SCAN+SOC single point with density of states (4 atoms, 15×15×15 k-mesh): 22 s on 16 vCPUs (AMD EPYC).", "Together these used 27 vCPU-minutes."]}}